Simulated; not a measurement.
{"formula": "LuNi2B2C", "space_group": "I4/mmm", "property": "the bulk modulus, at the volume where the RPA's energy is least", "method": {"name": "the RPA on the bulk modulus, starting from the crystal as relaxed in r²SCAN", "program": "VASP 6.6.1; our DFT code", "by_quantity": ["bulk modulus: RPA"], "in_general": "Exact exchange plus correlation in the random-phase approximation (RPA), on r²SCAN's orbitals, at five volumes, without vibrations. The ground state's own method gives the curve's shape. Against measurements listed by Goldzak et al. (2022) and Levämäki et al. (2014), it missed on average by 2% for seven simple insulators, 4% for ten nonmagnetic transition metals and 7% for five soft metals. r²SCAN missed by 3, 8 and 6%. VASP gives the exchange and correlation energies, or our DFT code for a soft metal, and in a check the other repeats them. Our own scripts choose the cells, combine and extrapolate the runs, and fit the curve.", "caveats": ["The error is judged from the energies' scatter and their changes with the settings, and from the error of the volume, on which a modulus depends steeply. It leaves out the RPA's own error."]}, "notes": ["VASP calculated the energy by the RPA, with exact exchange, on r²SCAN's orbitals, at 8.51, 9.41, 10.40, 11.49 and 12.70 Å³ per atom. The cell's shape changes as it does under a slight pressure in r²SCAN. At each volume, r²SCAN relaxed the atoms.", "The error is judged from the energies' scatter and their changes with the settings, and from the error of the volume, on which a modulus depends steeply. It leaves out the RPA's own error. The calculations went as far as 125 k-points."], "caution": "Some of these results are doubtful; see the notes after them.", "values": {"bulk_modulus_by_the_RPA_in_GPa": 190}, "structure": {"cell": {"a": 3.439, "c": 10.551}, "sites": [["Lu", "2a", 0, 0, 0], ["Ni", "4d", 0, 0.5, 0.25], ["B", "4e", 0, 0, 0.359], ["C", "2b", 0, 0, 0.5]], "relaxed_in": "r²SCAN", "starting_structure": "a calculated one from the Materials Project"}, "notes_on_the_results": {"notes": ["Bulk modulus by the RPA: 190 ± 24 GPa, at zero pressure and without vibrations. That is at 10.65 Å³ per atom, where its energy is least.", "From the same cells r²SCAN gives 203 GPa, at its own 10.40 Å³ per atom, and 184 at the RPA's volume. The two methods' own moduli differ by no more than the error, so this doesn't settle which is the larger.", "At those volumes the RPA's energy lies 370, 99, 0, 31 and 166 meV per atom above the lowest of them, and r²SCAN's figures are 306, 71, 0, 61 and 227.", "r²SCAN's curve is scaled and tilted to fit the RPA's energies, which scatter about it by 2.0 meV per atom. The symmetry is kept, so nothing here tests whether the crystal is stable.", "VASP has no atomic dataset made for the empty states of Lu. In our tests with such datasets two programs differed more than usual, and the error allows for that."], "on_the_method": {"caveats": ["VASP has no atomic dataset made for the empty states of Lu. In our tests with such datasets two programs differed more than usual, and the error allows for that."], "uncertainty_of_the_calculation": {"bulk modulus": "23 GPa"}}}, "run_times": {"this_calculation": ["Our DFT code, r²SCAN relaxation in a fixed cell, 6 runs (6 atoms, 1,600 k-points): from 6 s (1 step) to 18 s (4 steps) on 16 vCPUs (AMD EPYC), summing to 74 s.", "Our DFT code, r²SCAN relaxation in a fixed cell (6 atoms, 1,600 k-points, 4 steps): 42 s on 4 vCPUs (AMD EPYC)."]}}